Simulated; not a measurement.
{"formula": "SrMgAmRuO6", "space_group": "Pc", "property": "relaxed structure and formation energy", "method": {"name": "r²SCAN", "program": "dft", "known_error": "On compounds of Pa to Cm in our tests, with or without rVV10, it missed over 50 measured formation enthalpies by 0.07 to 0.08 eV per atom and 147 volumes by 2.2% on average."}, "notes": ["DFT took every step of the relaxation. No distortion of lower symmetry was looked for, except any that an order of spins or orbitals brings, so the crystal may be unstable against one.", "The values with spin–orbit coupling rest on a further run, with no atom moved and the spins started along c. All the others leave it out. With Pa to Cm we haven't tested the coupling's effect on the formation energy against measurement, and it can differ much between functionals and between programs.", "The hull is built from a list of measured and predicted phases of these elements, in the same method. Most of those were relaxed by a learned potential and then loosely by DFT, which in a few left the potential's cell as it was.", "In our tests the cohesive energies of 22 transition metals missed by 0.4 eV per atom on average, and a compound carries its elements' errors in proportion.", "In our tests the cohesive energies of Th to Cm missed by up to 1 eV per atom.", "The density takes Am's mass number as 243.", "A label such as O1 counts that element's sites, in the structure's order.", "Our list of phases has no other structure of this formula, so none was compared.", "Nearly all the compounds of Am from which the hull is built are copies of like elements' compounds, so a missing competing phase is likelier than usual.", "A partly filled 5f shell has several states in r²SCAN, and a calculation can end in one that is up to 0.1 eV per atom above the lowest, with another gap and another ranking of the magnetic orders. In our tests against measurement, r²SCAN bound trivalent americium too weakly, by about 0.8 eV for each Am atom, and tetravalent by 0.4. So it can make americium divalent where it really isn't.", "The moments on americium are the spins alone, without the orbital moment. In trivalent americium, the usual kind, the orbital moment cancels the spin, so americium may really have no moment.", "Americium has no stable isotope, so this crystal is radioactive.", "Its two gaps alone don't show whether spin–orbit coupling has inverted the bands.", "With spin–orbit coupling a gap in r²SCAN is usually too narrow, unless the bands are inverted, so it needn't be nearer the real one than the gap without.", "The magnetic orders were compared without spin–orbit coupling, which is strong on Ru, and can change which is lowest.", "r²SCAN can choose the wrong magnetic order, or give one to a crystal that really has none."], "caution": "Some of these results are doubtful; see the notes after them.", "values": {"formation_energy_eV_per_atom": -2.535, "energy_above_hull_meV_per_atom": 20, "cohesive_energy_eV_per_atom": 5.45, "band_gap_eV": 0.26, "gap_is_direct": false, "least_direct_gap_eV": 0.28, "density_g_per_cm3": 7.63, "volume_Å3_per_atom": 12.01, "magnetic_order": "ferrimagnetic", "kind_of_order_is_decided_in_this_method": false, "net_moment_μB_per_formula_unit": 3.0, "formation_energy_with_spin_orbit_eV_per_atom": -2.552, "band_gap_with_spin_orbit_eV": 0.15, "dimensions_of_bonding": 3, "is_polar": true, "nearest_neighbours_Å": {"Ru–O": 1.94, "Mg–O": 2.04, "Am–O": 2.32, "Sr–O": 2.47}, "neighbours": {"Sr": "10 O at 2.47 to 3.11 Å [2 more O at 3.27 Å]", "Mg": "6 O at 2.04 to 2.07 Å [MgO₆ octahedron, angles 86 to 94°]", "Am": "8 O at 2.32 to 2.79 Å [2 more O at 3.20 to 3.22 Å]", "Ru": "6 O at 1.94 to 1.98 Å [RuO₆ octahedron, angles 86 to 95°]", "O1 and O2": "1 Ru at 1.94 to 1.98 Å, 1 Mg at 2.04 to 2.05 Å, 1 Am at 2.32 to 2.41 Å and 2 Sr (1 at 2.51 to 2.56 and 1 at 3.02 to 3.11 Å)", "O3 and O5": "1 Ru at 1.97 Å, 1 Mg at 2.06 to 2.07 Å, 1 Am at 2.36 to 2.37 Å and 2 Sr at 2.68 to 2.80 Å", "O4 and O6": "1 Ru at 1.95 Å, 1 Mg at 2.07 Å, 1 Sr at 2.47 to 2.48 Å and 2 Am at 2.55 to 2.79 Å"}, "shortest_distances_of_other_pairs_Å": {"Mg–Am": 3.21, "Am–Ru": 3.22, "Sr–Mg": 3.23, "Sr–Ru": 3.25, "Sr–Am": 3.83, "Mg–Ru": 3.88}, "lowest_mixture_of_other_formulas": [{"formula": "Sr3MgRu2O9", "space_group": "P2_1/c", "share_of_atoms": 0.5, "formation_energy_eV_per_atom": -2.343, "structure_is_by_analogy": true}, {"formula": "Am11O20", "space_group": "P-1", "share_of_atoms": 0.282, "formation_energy_eV_per_atom": -3.176, "structure_is_by_analogy": true}, {"formula": "MgO", "space_group": "Fm-3m", "share_of_atoms": 0.133, "formation_energy_eV_per_atom": -2.973, "structure_is_from": "the Materials Project"}, {"formula": "RuO2", "space_group": "P4_2/mnm", "share_of_atoms": 0.077, "formation_energy_eV_per_atom": -1.193, "structure_is_from": "the Materials Project"}, {"formula": "Ru", "share_of_atoms": 0.008}], "energy_above_that_mixture_meV_per_atom": 20}, "structure": {"cell": {"a": 5.487, "b": 5.578, "c": 9.589, "beta": 125.08}, "sites": [["Sr", "2a", 0, 0.2168, 0], ["Mg", "2a", 0.2552, 0.2442, 0.7495], ["Am", "2a", 0.503, 0.2974, 0.4972], ["Ru", "2a", 0.757, 0.248, 0.2505], ["O", "2a", 0.0844, 0.2333, 0.4956], ["O", "2a", 0.4594, 0.2733, 0.0061], ["O", "2a", 0.4999, 0.0616, 0.2918], ["O", "2a", 0.5833, 0.4669, 0.7785], ["O", "2a", 0.8976, 0.0508, 0.7082], ["O", "2a", 1.0235, 0.449, 0.2279]], "relaxed_in": "r²SCAN", "before_relaxation": {"source": "a guess, made by putting other elements into another crystal's structure, with its cell estimated from like compounds, by learned potentials and a fit to DFT's volumes", "space_group": "Pc", "cell": {"a": 5.506, "b": 5.564, "c": 9.526, "beta": 125.11}, "sites": [["Sr", "2a", 0, 0.2187, 0], ["Mg", "2a", 0.2543, 0.243, 0.749], ["Am", "2a", 0.5179, 0.3024, 0.4995], ["Ru", "2a", 0.7551, 0.2476, 0.2507], ["O", "2a", 0.0905, 0.2353, 0.4937], ["O", "2a", 0.4466, 0.2754, 0.0069], ["O", "2a", 0.5125, 0.0511, 0.2957], ["O", "2a", 0.5788, 0.4783, 0.791], ["O", "2a", 0.9043, 0.0387, 0.7048], ["O", "2a", 0.9895, 0.4667, 0.2129]]}}, "notes_on_the_results": {"notes": ["Through its 10 O, Sr shares faces with 2 Mg, 1 Am and 2 Ru, edges with 2 Mg, 4 Am and 2 Ru, and corners with 8 Sr and 1 Am. Through its 6 O, Mg shares faces with 2 Sr and 1 Am, edges with 2 Sr and 2 Am, and corners with 1 Am and 6 Ru. Through its 8 O, Am shares faces with 1 Sr, 1 Mg and 1 Ru, edges with 4 Sr, 2 Mg and 2 Ru, and corners with 1 Sr, 1 Mg, 4 Am and 1 Ru. Through its 6 O, Ru shares faces with 2 Sr and 1 Am, edges with 2 Sr and 2 Am, and corners with 6 Mg and 1 Am.", "The formation energy is relative to fcc Sr (ferromagnetic in r²SCAN, unlike the real metal; the moments lower that metal by about 8 meV per Sr atom), hcp Mg, distorted double hcp Am (antiferromagnetic in r²SCAN, unlike the real metal), hcp Ru and O₂ molecules.", "The relaxed crystal is itself among the listed phases, one built by analogy with a form of SrNdMgRuO₆.", "The magnetic order is undecided, since the lowest states are too close to rank with confidence.", "The gap depends on the order: in r²SCAN and on the same k-points, another state, with opposed spins and no net moment, has a gap that is 0.25 eV wider.", "The band gap is indirect, from Γ to the zone-boundary point k = (0.5, 0.5, −1). Both edges of the gap belong to the majority spin. The least direct gap within one spin lies at Γ. r²SCAN puts the filled 5f levels of americium too high and the empty ones too low, so the real gap may be much wider than r²SCAN's, as it was by 1.5 to 2 eV in our tests of three dioxides. Here k is in the reciprocal axes of the conventional cell."]}, "run_times": {"relaxation_and_ground_state": ["r²SCAN single point (20 atoms, 36 k-points, spin-polarised): 96 s on 4 vCPUs (Intel Xeon).", "r²SCAN single point, 23 runs (spin-polarised): from 27 s (20 atoms, 72 k-points, light settings) to 4.2 min (20 atoms, 378 k-points) on 16 vCPUs (Intel Xeon), summing to 34 min.", "r²SCAN relaxation, 3 runs (spin-polarised): from 5.5 min (20 atoms, 72 k-points, 9 steps) to 10 min (40 atoms, 54 k-points, 8 steps) on 16 vCPUs (Intel Xeon), summing to 22 min.", "r²SCAN single point with band energies, 4 runs (20 atoms, spin-polarised): from 58 s (60 k-points, bands at 19 k-points) to 6.1 min (160 k-points, bands at 164 k-points) on 16 vCPUs (Intel Xeon), summing to 12 min.", "r²SCAN+SOC single point with band energies, 2 runs (20 atoms, 60 k-points): 5.1 min (bands at 19 k-points) and 28 min (with a search for the band edges over many further k-points) on 16 vCPUs (Intel Xeon).", "Together these used 27 vCPU-hours."]}}